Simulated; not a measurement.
{"step": "SiH3N(CH3)2* → N(CH3)2* + SiH3*", "face": "PtSi(011)", "about": "Part of a network of reactions for the thermal atomic layer deposition of PtSi on itself. The slab was cut from the crystal at rev-vdW-DF2's lattice (a = 5.657, b = 3.626, c = 5.967 Å), and is 8.2 Å thick, with its lowest 50% of atoms held and Si outermost. In rev-vdW-DF2 it had the lowest surface energy of 37 endings of 9 low-index faces that aren't polar, each in its smallest cell, at chemical potentials midway between those of the film's equilibria with its two neighbouring solids. In rev-vdW-DF2's tests of this slab with Cl, CO and an adatom, a finer k-mesh than the energies' moved an energy of adsorption by up to 0.02 eV (1.4%), and more held layers by 0.11 eV (9.7%), where the percentages are of those energies' mean size.", "method": "Plane-wave PAW DFT in our DFT code. rev-vdW-DF2 made the structures and vibrations, from starts that learned potentials proposed, and r²SCAN+rVV10, optB88-vdW and RPBE are single points on those structures. optB88-vdW is close kin to rev-vdW-DF2, so their agreement shows little, and RPBE has no dispersion, so it binds large fragments too weakly. A star marks what is adsorbed. Each fragment is alone in its cell on a clean face, where a film that grows is crowded and rough. Energies are electronic, with no zero-point energy unless they say so. The slab is Pt48Si48, with its lowest 48 atoms held, in a cell of 1.58 nm² by 25 Å, with a dipole correction. Its k-mesh is 2×2 shifted for structures and 2×2 shifted for energies, which are extrapolated from a Gaussian smearing of 0.2 eV. Each energy had a search for lower electronic states. rev-vdW-DF2's also tested for a magnet, and the other methods have spin only where it found one. Wavenumbers are with the slab held still, so by the reduced mass the stretch of a bond to one of its atoms is too low, by up to about half where that atom is much the lighter. Reactants and products are each at their lowest found, and apart, from runs that aren't among those timed here. For a metal complex that any cycle doses, a whole silane, H2, O2, O3 and N2O, that is only among the forms in which it lands from the gas. Free molecules and solids were relaxed in rev-vdW-DF2 too, in cells and meshes of their own, and each method has one cutoff for them and the slab. Atoms count as bonded within 1.22 times the sum of their covalent radii plus 0.1 Å, and hollows of different stacking aren't told apart.", "search": "The learned potential PET-MAD began 18 scans and 40 guesses with the bonds half made, and refined the lowest, which it also tried at 24 other places. Another learned potential climbed from 32 copies of the lowest tops. DFT tried 3 of the lowest paths, and a lower one may exist. Moves between sites and conformers are taken to be faster than the step. One calculator jumped between all these structures, which is the likely cause of any warning on its trajectory's energy.", "known_errors": ["Against 15 barriers of small molecules on Ru, Rh, Ir and NiAl, derived from measurements (three are those of functionals that match molecular beams, one of them RPBE), the mean absolute error was 0.41 eV (46% of the mean size) in rev-vdW-DF2, 0.50 (55%) in r²SCAN+rVV10, 0.35 (39%) in optB88-vdW and 0.16 (18%) in RPBE. On average rev-vdW-DF2 put the 7 from the gas 0.56 eV (77%) too low, the 5 splittings on the surface 0.29 eV (31%) too low and the 3 recombinations 0.28 eV (22%) too high. In rev-vdW-DF2, 29 differences between them of over 0.2 eV (0.87 on average) were 58% off, and 86% had the right sign. So rev-vdW-DF2 missed our pass mark (0.2 eV and 25%, with differences under 50% off and 85% right in sign). RPBE met it. Trends between faces are barely tested. No measured case had a halogen, a precursor or a large ligand, or was on Mo or a silicide.", "A random 162 steps were searched again on PET-MAD alone, about three times as hard and from another seed. In rev-vdW-DF2 its top was over 0.1 eV lower (about 14% of a typical barrier) in 24, and that much higher in 11. Only 10 of the lower ones were converged saddles that lead to the products, and those were at most 0.5 eV lower.", "As a test of the program alone, VASP made r²SCAN+rVV10 single points on the same structures for 1099 steps of smaller fragments without spin. Its barriers differed from our DFT code's by a mean 0.004 eV (0.6% of their mean size), and by at most 0.03."], "outcome": "The top is a saddle that was converged on DFT's forces, with a negative curvature along its mode. DFT relaxations from its two sides gave the structures before and after it. Those could stop at 0.05 eV/Å, so either may be a shelf and no true minimum.", "top_above_the_reactants_eV": {"rev-vdW-DF2": 0.46, "r²SCAN+rVV10": 0.49, "optB88-vdW": 0.52, "RPBE": 0.53, "range": "0.07 eV, 14% of their mean size (0.06 eV without RPBE)"}, "top_above_the_free_molecule_eV": {"rev-vdW-DF2": -0.93, "r²SCAN+rVV10": -1.14, "optB88-vdW": -0.91, "RPBE": 0.22, "range": "1.36 eV, 170% of their mean size (0.23 eV without RPBE)", "signs": "differ, but only by RPBE's"}, "reaction_energy_eV": {"rev-vdW-DF2": -0.66, "r²SCAN+rVV10": -0.78, "optB88-vdW": -0.66, "RPBE": -1.0, "range": "0.34 eV, 44% of their mean size (0.12 eV without RPBE)", "signs": "agree"}, "rates": {"about": "By transition-state theory, at kT/h over the highest in free energy of the top and the two sides, with no tunnelling, diffusion or count of equivalent paths. Where two fragments meet, a constant is per site, and is to be multiplied by both coverages. The adsorbate's atoms vibrate harmonically on a rigid slab, with imaginary modes and those under 50 cm⁻¹ raised to that, which understates the entropy of what is loosely bound.", "°C": [200, 300, 400], "forward": {"rev-vdW-DF2_zero_point_change_to_the_top_eV": -0.05, "rev-vdW-DF2_prefactor_over_the_top_at_300_°C_per_s": "3.5e+12", "log10_rate_constant_per_s": {"rev-vdW-DF2": [8.1, 8.9, 9.5], "r²SCAN+rVV10": [7.8, 8.6, 9.2], "optB88-vdW": [7.5, 8.4, 9.0], "RPBE": [7.4, 8.3, 9.0], "range": [0.7, 0.6, 0.5], "range_without_RPBE": [0.6, 0.5, 0.5]}}, "backward": {"rev-vdW-DF2_zero_point_change_to_the_top_eV": 0.04, "rev-vdW-DF2_prefactor_over_the_top_at_300_°C_per_s": "7.6e+10", "log10_rate_constant_per_s": {"rev-vdW-DF2": [-1.3, 0.7, 2.2], "r²SCAN+rVV10": [-2.9, -0.6, 1.1], "optB88-vdW": [-2.0, 0.2, 1.8], "RPBE": [-5.7, -2.9, -0.9], "range": [4.4, 3.6, 3.1], "range_without_RPBE": [1.6, 1.3, 1.1]}}, "from_the_gas": {"about": "Of an ideal gas that is trapped at every collision, and then either leaves or takes this step, on 15 sites a nm².", "collisions_per_site_and_s_at_10_Pa": [9300.0, 8500.0, 7800.0], "log10_chance_per_collision": {"rev-vdW-DF2": [0.0, 0.0, 0.0], "r²SCAN+rVV10": [0.0, 0.0, 0.0], "optB88-vdW": [0.0, 0.0, 0.0], "RPBE": [-8.4, -7.8, -7.4], "range": [8.4, 7.8, 7.4], "range_without_RPBE": [0.0, 0.0, 0.0]}}}, "in_rev-vdW-DF2": {"apart": {"SiH3N(CH3)2*": "N to 1 Si", "N(CH3)2*": "N to 1 Si", "SiH3*": "Si to 1 Si"}, "along_the_path": {"before": {"eV_against_the_top_on_the_structures_mesh": -0.45, "parting_N5–Si10_Å": 1.85, "bonded": "N to 1 Si"}, "top": {"eV_against_the_top_on_the_structures_mesh": 0.0, "parting_N5–Si10_Å": 2.02, "bonded": "N to 1 Si; Si to 1 Pt and 1 Si"}, "after": {"eV_against_the_top_on_the_structures_mesh": -0.64, "parting_N5–Si10_Å": 3.54, "bonded": "N to 1 Si; Si to 1 Pt"}}, "at_the_top": {"bonds_to_the_slab_Å": {"N5–Si(s)": [1.88], "Si10–Pt(s)": [2.92], "Si10–Si(s)": [2.93]}, "own_bonds_Å": {"C1–N5": 1.49, "N5–C6": 1.49, "N5–Si10": 2.02, "Si10–H11": 1.49, "Si10–H12": 1.51, "Si10–H13": 1.5}, "bader_charge_e": -0.22, "bader_charges_e": {"C1": 0.27, "N5": -1.5, "C6": 0.28, "Si10": 2.44}, "work_function_eV": {"clean": 5.07, "with_it": 4.44}, "d_band_centre_of_the_bonded_atoms_when_clean_eV": -3.52, "largest_move_of_a_slab_atom_Å": 0.14, "wavenumbers_cm-1": "162i 53 83 108 171 223 229 241 268 303 320 381 490 550 651 800 867 951 978 998 1077 1093 1145 1196 1385 1412 1415 1424 1439 1444 1948 2114 2160 2931 2936 3006 3013 3024 3029", "structure_Å": "C1 0.00 0.00 2.29; H2 0.13 -0.04 3.38; H3 0.76 0.67 1.87; H4 -1.00 0.40 2.04; N5 0.14 -1.38 1.73; C6 -0.79 -2.27 2.47; H7 -0.71 -3.30 2.10; H8 -1.83 -1.92 2.32; H9 -0.55 -2.24 3.54; Si10 2.02 -2.09 1.92; H11 1.56 -3.44 2.35; H12 3.39 -2.39 1.35; H13 2.31 -1.16 3.06; Si(s) 0.03 -1.46 -0.14; Pt(s) 2.35 -1.23 -0.85"}}, "notes": ["SiH3N(CH3)2* is taken as it lands from the gas, with no full bond from its Si to the slab. A form with one may be much lower, and may be the one in which it lands on another face."], "run_times": ["a search for a fragment's poses with the learned potential PET-MAD (109 atoms): 1,189 s on 16 vCPUs (Intel Xeon).", "a search for a step's saddles with the learned potential PET-MAD (109 atoms): 1,421 s on 16 vCPUs (AMD EPYC).", "rev-vdW-DF2 search for a saddle and its ends in our DFT code, with the learned potential PET-MAD choosing the steps, 2 runs (109 atoms): 603 to 840 s each on 16 vCPUs (AMD EPYC).", "rev-vdW-DF2 relaxation of a slab in our DFT code (96 atoms): 43 s on 16 vCPUs (AMD EPYC).", "rev-vdW-DF2 single point on a slab in our DFT code, with a search for lower electronic states, 3 runs (96 to 109 atoms): 25 to 295 s each on 16 vCPUs (AMD EPYC).", "r²SCAN+rVV10 single point on a slab in our DFT code, with a search for lower electronic states, 2 runs (96 to 109 atoms): 137 to 157 s each on 16 vCPUs (AMD EPYC).", "optB88-vdW single point on a slab in our DFT code, with a search for lower electronic states, 2 runs (96 to 109 atoms): 42 to 58 s each on 16 vCPUs (AMD EPYC, Intel Xeon).", "RPBE single point on a slab in our DFT code, with a search for lower electronic states, 2 runs (96 to 109 atoms): 25 to 148 s each on 16 vCPUs (AMD EPYC, Intel Xeon).", "searches for saddles and their ends with a learned potential, and not DFT (109 atoms): 26 s on one shared H100.", "rev-vdW-DF2 force constants of an adsorbate by finite differences in our DFT code, 3 runs (109 atoms): 446 to 1,811 s each on 16 vCPUs (AMD EPYC, Intel Xeon)."]}